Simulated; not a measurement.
{"formula": "MnRuAl2", "space_group": "P4/mmm", "property": "altermagnetism and spin splitting", "method": {"name": "r²SCAN", "program": "dft", "known_error": "Its classing of a given order agreed with a second analysis for all 137 antiferromagnets in our tests, so it is as sure as the calculated order and structure."}, "notes": ["In the calculated order, spins are opposed in half of the Mn–Mn pairs at 3.09 Å and in all at 4.37 Å. The real crystal's pattern can be another.", "The remaining notes are on the crystal's structure and ground state.", "r²SCAN can give a metal moments that are too large, or that the real one lacks, and can choose the wrong order."], "caution": "The crystal's structure or ground state is in some doubt; see the notes after the results.", "values": {"is_altermagnet": false, "largest_spin_moment_within_a_sphere_μB": 3.42}, "structure": {"cell": {"a": 3.09, "c": 5.725}, "sites": [["Mn", "1a", 0, 0, 0], ["Ru", "1b", 0, 0, 0.5], ["Al", "2h", 0.5, 0.5, 0.261]], "relaxed_in": "r²SCAN", "starting_structure": "a calculated one from the Alexandria database"}, "ground_state": {"method": "r²SCAN", "program": "dft", "energy_above_hull_meV_per_atom": 8, "magnetic_order": "antiferromagnetic"}, "notes_on_the_results": {"notes": ["It isn't an altermagnet, since a translation takes one spin's atoms to the other's, which makes the two spins' bands the same at every k-point. None of the orders that were searched is one.", "The remaining notes are on the crystal's structure and ground state.", "In its magnetic order, a distortion strains the crystal by up to 0.5%, which is averaged out in the structure that is given."]}}